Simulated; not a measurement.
{"formula": "MnSb2F12", "space_group": "P-1", "property": "refractive index and optical absorption", "method": {"name": "r²SCAN+U+rVV10 by independent particles, moved to HSE06's gap, without excitons, local fields, phonons or spin–orbit coupling", "program": "dft", "known_error": "We have no test on magnets, and in our tests on 54 other crystals with direct gaps over 1.2 eV, it missed the refractive index measured below the gap by 3% on average."}, "notes": ["In a magnet one shift for all transitions is crude, and those within an ion's own shell, which colour many such crystals, are missing. Local fields would lower the index and the absorption most for light polarised perpendicular to its layers. In our tests on four layered semiconductors, that index less the one within the layers was 0.2 to 0.6 too high, so a large birefringence may be half the real one, and a small one many times too small or of the wrong sign. If p, d or f levels of Sb form a band edge, spin–orbit coupling mixes them, which can brighten a weak or forbidden transition, though not one that parity forbids, and can shrink the spread between polarisations.", "The onsets share the error of HSE06's gap. We have no test on such salts of divalent manganese, and in our tests on ten ionic halides without moments, to which it gave 4 to 6 eV, HSE06 was 1.1 to 2.6 eV narrower than the measured band gap.", "The remaining notes are on the crystal's structure and ground state.", "A crystal with this formula and space group has been made, but this one began from another, predicted structure, and needn't have the same arrangement of atoms.", "In our tests on five chlorides and bromides, the gap in r²SCAN with a U was up to 1.5 eV too narrow. We have tested no fluoride, whose gap may be several eV too narrow.", "r²SCAN+U+rVV10 can choose the wrong magnetic order, or give one to a crystal that really has none."], "values": {"refractive_index_at_long_wavelengths": 1.49, "electronic_permittivity": 2.22, "refractive_index_at_589_nm": 1.5, "birefringence_at_long_wavelengths": 0.003, "birefringence_at_589_nm": 0.003, "abbe_number": 61, "onset_of_direct_absorption_at_1_per_μm_eV": 5.24, "onset_above_band_gap_eV": 0.61, "onset_of_direct_absorption_at_10_per_μm_eV": 5.76, "direct_absorption_at_589_nm_per_μm": 0, "efficiency_of_an_ideal_solar_cell_0.5_μm_thick_by_direct_absorption_percent": 0.0}, "structure": {"cell": {"a": 5.007, "b": 5.01, "c": 9.334, "alpha": 79.96, "beta": 84.71, "gamma": 60.21}, "sites": [["Mn", "1a", 0, 0, 0], ["Sb", "2i", 0.3294, 0.2485, 0.2698], ["F", "2i", -0.0053, 0.7796, 0.6302], ["F", "2i", 0.0395, 0.5945, 0.1323], ["F", "2i", 0.3205, -0.0011, 0.1328], ["F", "2i", 0.3348, 0.535, 0.369], ["F", "2i", 0.3643, 0.7205, 0.8674], ["F", "2i", 0.3528, 0.1071, 0.6304]], "relaxed_in": "r²SCAN+U+rVV10 (U = 1.7 eV on Mn)", "starting_structure": "a calculated one from the Alexandria database"}, "ground_state": {"method": "r²SCAN+U+rVV10", "program": "dft", "energy_above_hull_meV_per_atom": 0, "magnetic_order": "antiferromagnetic"}, "notes_on_the_results": {"notes": ["Every transition is moved up by 1.14 eV, which makes the least direct gap 4.63 eV, as in HSE06. That is also its band gap.", "The transition across r²SCAN+U+rVV10's least direct gap is forbidden or nearly so: its Kane energy 2|p|²/m is under 0.01 eV. The first transition at that point whose mean Kane energy is 1 eV or more lies 2.23 eV higher.", "Direct absorption that is under 1 per μm, but can still matter in a thick piece, begins at the least direct gap of 4.63 eV.", "Some polarisation reaches 1 per μm at 5.10 eV, and at 5.37 eV all of them do, a spread of 0.27 eV. The first polarisation lies at 26° from c and the last at 38° from a, 85° apart.", "Up to 12 eV, the mean ε₂, smoothed by 0.1 eV, has peaks of 0.67 at 5.9 eV, 0.96 at 8.2 eV and 3.0 at 11.6 eV."]}, "run_times": {"this_property": ["HSE06 single point with band energies (30 atoms, 16 k-points, bands at 4 k-points, spin-polarised): 46 s on 16 vCPUs (AMD EPYC).", "r²SCAN+U+rVV10 single point with independent-particle optics (30 atoms, 112 k-points, 56-point k-mesh for the optics, 226 bands, k·p interpolation between the k-points, spin-polarised): 1.9 min on 16 vCPUs (AMD EPYC).", "r²SCAN+U+rVV10 single point with independent-particle optics (30 atoms, 112 k-points, 1 k-point for the optics, 57 empty bands, spin-polarised): 1.7 min on 16 vCPUs (AMD EPYC).", "Together these used 70 vCPU-minutes."]}}